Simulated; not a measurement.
{"formula": "Na2YRhO4", "space_group": "P2/m", "property": "effective masses", "method": {"name": "r²SCAN without spin–orbit coupling or phonons, as the bare bands' conductivity masses, averaged over each edge's carriers at 300 K", "program": "The DFT code and BoltzTraP2 26.3.1", "known_error": "We have no test on the edges of a gap that may lie between d levels, whose masses depend strongly on the functional."}, "notes": ["A carrier's mass is the harmonic mean over directions.", "The distance to the next band is the least at one k-point, among the states within 0.1 eV of the edge.", "Coordinates of k are in the reciprocal axes of the conventional cell.", "The remaining notes are on the crystal's structure and ground state.", "In our tests on compounds of Rh, Ir, Pd, Pt or Au with oxygen or a halogen, the gap in r²SCAN was typically 30 to 50% narrower than HSE06's, which may itself be too wide."], "caution": "Some of these results are doubtful; see the notes after them.", "structure": {"cell": {"a": 5.367, "b": 3.27, "c": 5.81, "beta": 109.19}, "sites": [["Na", "1a", 0, 0, 0], ["Na", "1e", 0.5, 0.5, 0], ["Y", "1f", 0, 0.5, 0.5], ["Rh", "1g", 0.5, 0, 0.5], ["O", "2m", 0.252, 0, 0.7219], ["O", "2n", 0.2892, 0.5, 0.2922]], "relaxed_in": "r²SCAN", "starting_structure": "a calculated one from the Alexandria database"}, "values": {"electron_mass_mₑ": 1.1, "electron_masses_by_direction_mₑ": {"along b": 0.97, "at 2° from the normal to the bc plane": 1.1, "at 2° from c": 1.5}, "electron_density_of_states_mass_mₑ": 3.0, "effective_density_of_conduction_states_at_300_K_per_cm3": 1.3e+20, "conduction_bottom_at": "zone-boundary point k = (0.5, 0, −0.5)", "distance_to_the_next_conduction_band_eV": 0.76, "hole_mass_mₑ": 2.4, "hole_masses_by_direction_mₑ": {"along [10−1]": 1.9, "along b": 2.2, "at 6° from [101]": 3.5}, "hole_density_of_states_mass_mₑ": 3.7, "effective_density_of_valence_states_at_300_K_per_cm3": 1.8e+20, "valence_top_at": "zone-boundary point k = (0.5, 0, −0.5)", "distance_to_the_next_valence_band_eV": 0.52}, "ground_state": {"method": "r²SCAN", "program": "dft", "energy_above_hull_meV_per_atom": 53, "magnetic_order": "none"}, "notes_on_the_results": {"notes": ["The gap of these bands, 1.47 eV, is well under HSE06's with spin–orbit coupling, 2.90, but HSE06 can overstate the gaps of such compounds, so either may be the nearer."]}, "run_times": {"this_property": ["r²SCAN single point with band energies, 2 runs (8 atoms, 100 k-points): 10 s (bands at 160 k-points) and 15 s (bands at 268 k-points) on 4 vCPUs (Intel Xeon).", "r²SCAN single point with band energies, 3 runs (8 atoms, 100 k-points): from 3 s (bands at 289 k-points) to 10 s (bands at 320 k-points) on 16 vCPUs, summing to 20 s.", "BoltzTraP2, band interpolation and Boltzmann transport (8 atoms, 2 bands, 681 irreducible k-points): 13 s on 4 vCPUs (AMD EPYC).", "Together these used 7.9 vCPU-minutes."]}}